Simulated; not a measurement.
{"formula": "NbPt6Sn", "space_group": "P4/mmm", "property": "Bader charges", "method": {"name": "r²SCAN, with Bader's analysis of the density", "program": "our DFT code", "known_error": "In our tests on over 100 crystals, our DFT code's and VASP's mean charges of an element differed by 0.01 e in the median, and by about 0.3 e at most, in perchlorates, where our DFT code's match a calculation with all the electrons."}, "notes": ["A Bader charge is not an oxidation state: in a salt it's usually smaller, and in an alloy it also counts how the atoms share the space.", "Our own script averages the atoms' charges, and gives any maximum of the density on a bond between two like atoms of a non-metal or metalloid to those atoms.", "Electrons between the atoms, as in an electride, count as an atom's unless the density has a maximum there.", "The values leave out spin–orbit coupling."], "structure": {"cell": {"a": 3.993, "c": 8.05}, "sites": [["Nb", "1a", 0, 0, 0], ["Pt", "1c", 0.5, 0.5, 0], ["Pt", "1d", 0.5, 0.5, 0.5], ["Pt", "4i", 0, 0.5, 0.2383], ["Sn", "1b", 0, 0, 0.5]], "relaxed_in": "r²SCAN", "starting_structure": "a calculated one from the Alexandria database"}, "values": {"mean_charges_e": {"Nb": 1.75, "Pt": -0.48, "Sn": 1.11}, "mean_basin_volumes_Å3": {"Nb": 11.5, "Pt": 17.1, "Sn": 14.3}}, "ground_state": {"method": "r²SCAN", "program": "our DFT code", "energy_above_hull_meV_per_atom": 35, "magnetic_order": "none"}, "run_times": {"this_property": ["Our DFT code, r²SCAN single point with Bader charges (8 atoms, 648 k-points): 22 s on 4 vCPUs (AMD EPYC)."]}}